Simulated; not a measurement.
{"property": "capture of carriers at a defect's level", "host": "β-Ga₂O₃", "formula": "Ga2O3", "space_group": "C2/m", "defect": "an interstitial H next to an interstitial O", "symbol": "H_i–O_i", "level": "(0/-1)", "method": "Every value is calculated by DFT, and not measured, in our plane-wave PAW DFT code. Each is under its method's name: the screened hybrid HSE06; DD-r²SCAN, which is r²SCAN with a share of 1/ε∞ = 0.265 of unscreened exact exchange; the middle-range hybrid HISS; or plain r²SCAN, whose gap is too narrow. The cell has 170 sites, on r²SCAN's lattice, with one mean-value k-point and smooth cutoffs centred on 510 eV (HSE06 and HISS) and 540 eV (DD-r²SCAN and r²SCAN). Each charge's start came from a search of many sites, shapes and spins in r²SCAN and HSE06, on an earlier build. HSE06 relaxed those starts. To find two states that a downhill path joins, one charge's structure is then given the other charge and relaxed. Each method relaxed both states at those spins, and followed each along the line through the minima, with closed shells kept unpolarised. Lower electronic states were searched for at both minima's structures, and not at the other points. The points take a looser SCF tolerance than the default, which moved a test's energy by under 0.2 meV. Where the carrier leaves its orbital on the defect, the difference of the two curves is extended as a straight line. Levels have Kumagai and Oba's correction (Phys. Rev. B 89, 195205), and count from that method's own band edges. The ions beyond the cell are added, as a second vibration that a point charge displaces, to the relaxation energies, Huang–Rhys factors, light, barriers and cross-sections. Cross-sections follow Alkauskas, Yan and Van de Walle (Phys. Rev. B 90, 075202), on each method's anharmonic curves. All take HSE06's electron–phonon coupling with the bands within 26 meV of the edge, uncorrected for the cell's charge, and a point charge's Sommerfeld factor at HSE06's harmonic mean mass. That analysis is by our own code. There is no spin–orbit coupling, dispersion term, vibrational entropy or narrowing of the gap by vibrations.", "lab_check": {"result": "This kind missed most of the marks that were set before it was compared with measurements. Only its levels passed. The figures are HSE06's, mostly for Si, Ge and GaN, and no gate oxide or silicon nitride was checked.", "levels": "Passed in HSE06 and DD-r²SCAN, and missed in the other two. 55 of 57 were found, and missed by 0.13 eV on average (10% of the gap), and by up to 0.67. DD-r²SCAN's missed by 0.13, HISS's by 0.18 and r²SCAN's by 0.28. Differences within a host missed by 0.14 eV, which is 90% of their mean size, though those over 0.2 eV had the right sign in 93% of pairs. The only three in oxides (Ga₂O₃ and ZnO) were all about 0.4 eV too shallow (34 to 71% of their depth). HSE06's gaps of GaN and AlN are 8% too narrow, and the other hybrids' 5 to 16% too wide. Oxides' gaps may be further off.", "relaxation_energies": "Missed. 20 were too large by 0.17 eV on average (53% of the measured mean), as an offset and not a factor, and the other hybrids' were larger still. In GaN about 0.07 eV of that comes from how the measured ones are defined. Changes within a host were good to 28%, and those over 0.1 eV had the right sign in 96% of pairs. Ten phonon energies were 37% too low, largely as they leave out the ions beyond the cell.", "light": "Missed. All 16 energies were too low, by 0.45 eV on average (17%; DD-r²SCAN's missed by 12% and HISS's by 11%) and by up to 1.3 in ZnO, though changes over 0.2 eV within a host all had the right sign. Ten widths in GaN were within 11% on average, but their order was unreliable.", "cross_sections": "Missed badly. 30 of 44 got a value. The 16 that release under three times their relaxation energy were off by a median factor of 10, and by up to 10⁵. The other 14 were off by a median factor of about 6,000, and by up to 10¹⁰ or more, nearly all too low, as were all 7 at attractive centres.", "barriers": "Missed. The cross-sections' own had a value for only 11, which missed by 0.02 eV on average, or as much as their size. Of the 16 classical barriers on the curves, 8 were under 0.1 eV, and the rest were 0.12 to 2.3 eV. So a high barrier or a small cross-section here doesn't show that the real capture is slow."}, "known_error": "A random sample, of 69 levels of 25 defects, was repeated in HSE06 in a cell about twice as large, at one k-point. In gaps over 2 eV the levels moved by 0.3% of the gap on average, the relaxation energies by 1.5% of their mean and the barriers by 5% of theirs. In narrower gaps those were 1.3%, 7% and 27%, the last mostly in a few cases. Cross-sections typically moved under twofold, but at worst by over 10⁵ (in Ge). By the later, fuller set of those repeats, about one in nine distances between the minima, and one in seven Huang–Rhys factors, moved by 10% or more. Searching 26 crossings in all coordinates changed their barriers by about 20% of their mean, and lowered 5 by over 0.1 eV. In a small cell, VASP's HSE06 repeated 172 sums of the two relaxation energies to 0.3% of their mean in the wider gaps, and to 0.5% in the narrower. In one more it ended in another electronic state, and was 55% higher. A barrier that rests on an extended curve is rough. Searching 61 defects again, with three times the random moves, found a lower state at 7 of their 183 stable charges (4%).", "definitions": "Q is the mass-weighted distance along the straight line from the higher charge's minimum (x = 0) to the lower's (x = 1). A charge's relaxation energy is its energy at the other's structure above its own minimum. Its phonon energy is from the cell's curvature along Q about that minimum, and its Huang–Rhys factor counts the phonons in its relaxation. A barrier on the curves is the least classical energy at which the two states meet, with the carrier at its band's edge. Tunnelling or a crossing off the line can make a real activation energy far lower, and a repulsive centre's field adds to it. Marcus's is (released − λ)²/4λ, for the mean relaxation energy λ, where the two are within twofold. A capture is inverted if it releases more than the final charge's relaxation energy. Light's energies are vertical ones, between the level and that band's edge. They're given where they lie in the gap and both charges keep the carrier on the defect, and don't show that it glows. A width is at half height, for a Gaussian. It takes one vibration along the line for all those in the cell, and so is narrower than they would give wherever soft and stiff ones both take part. A cross-section is for direct capture by many phonons alone, into one final structure, and is the coefficient over √(3kT/m), with the density-of-states mass. It leaves out capture through excited or hydrogen-like states, other vibrations, Auger capture and light, so a real one can be far larger. The carrier is taken to be in its band, though many oxides trap holes by themselves. A host's atom between the sites, with an empty site beside it, has sometimes just swung aside by about 1 Å, with its bonds whole. A small v is a vacancy.", "notes_with_values_in_HSE06_unless_they_name_another_method": ["In this host HSE06 traps a hole with no defect, about 0.24 eV from its band's edge. So a defect binds one only by as much as its level is deeper than that.", "Some of these results are doubtful; see the notes after them."], "band_gap_eV": {"HSE06": 4.21, "DD-r²SCAN": 5.54, "HISS": 5.39, "r²SCAN": 3.02}, "level_above_valence_band_eV": {"HSE06": 1.73, "DD-r²SCAN": 2.45, "HISS": 2.26, "r²SCAN": 0.99}, "distance_between_the_minima_u½Å": {"HSE06": 4.91, "DD-r²SCAN": 5.09, "HISS": 5.22, "r²SCAN": 4.46}, "longest_move_of_an_atom_Å": {"HSE06": 0.55, "DD-r²SCAN": 0.54, "HISS": 0.56, "r²SCAN": 0.5}, "part_of_each_relaxation_energy_from_ions_beyond_the_cell_eV": 0.3, "states": [{"charge": 0, "net_spin_μB": 1, "structure_in_HSE06": "One H lies between the sites, with 1 O at 1.02 Å. One O lies between the sites, with 1 H at 1.02 Å, 3 Ga at 1.94 to 2.25 Å and 4 O at 2.04 to 2.50 Å. Those two atoms are 1.02 Å apart.", "relaxation_is_a_rough_one_from_an_extended_curve_in": "r²SCAN", "relaxation_energy_eV": {"HSE06": 1.4, "DD-r²SCAN": 1.67, "HISS": 1.77, "r²SCAN": 1.05}, "phonon_energy_meV": {"HSE06": 23, "DD-r²SCAN": 25, "HISS": 25, "r²SCAN": 22}, "Huang_Rhys_factor": {"HSE06": 52.0, "DD-r²SCAN": 59.0, "HISS": 63.0, "r²SCAN": 38.0}}, {"charge": -1, "net_spin_μB": 0, "structure_in_HSE06": "One H lies between the sites, with 1 O at 0.99 Å. One O lies between the sites, with 1 H at 0.99 Å, 3 Ga at 1.90 to 2.13 Å and 4 O at 2.29 to 2.38 Å. Those two atoms are 0.99 Å apart.", "relaxation_energy_eV": {"HSE06": 2.41, "DD-r²SCAN": 2.54, "HISS": 2.63, "r²SCAN": 2.11}, "phonon_energy_meV": {"HSE06": 35, "DD-r²SCAN": 37, "HISS": 38, "r²SCAN": 33}, "Huang_Rhys_factor": {"HSE06": 64.0, "DD-r²SCAN": 64.0, "HISS": 65.0, "r²SCAN": 58.0}}], "electron_capture": {"reaction": "H_i–O_i(0) + e⁻ → H_i–O_i(-1)", "centre": "neutral", "energy_released_eV": {"HSE06": 2.48, "DD-r²SCAN": 3.09, "HISS": 3.13, "r²SCAN": 2.03}, "barrier_on_the_curves_eV": {"HSE06": 0.0, "DD-r²SCAN": 0.05, "HISS": 0.04, "r²SCAN": 0.0}, "Marcus's_barrier_eV": {"HSE06": 0.04, "DD-r²SCAN": 0.12, "HISS": 0.1}, "emitted_light_eV": {"HSE06": 0.07, "DD-r²SCAN": 0.55, "HISS": 0.5}, "absorbed_light_that_frees_the_carrier_eV": {"HSE06": 3.88, "DD-r²SCAN": 4.76, "HISS": 4.9}, "doubts_on_the_cross_section": "The coupling was taken at a minimum beyond the stretch over which the curves follow one orbital, so it may be another orbital's.", "direct_multiphonon_cross_section_at_300_K_cm²": {"HSE06": 4.9e-15, "DD-r²SCAN": 1.5e-15, "HISS": 2e-15, "r²SCAN": 3.7e-15}, "its_range_among_the_hybrids_in_decades": 0.5, "in_HSE06": {"coupling_eV_per_u½Å": 0.015, "coupling_taken_at": "H_i–O_i(-1)", "Sommerfeld_factor_at_300_K": 1.0, "coefficient_at_300_K_cm³_per_s": 1.1e-07, "cross_section_cm²": {"150 K": 8.3e-15, "450 K": 3.4e-15}, "its_activation_energy_near_300_K_eV": -0.02}}, "hole_capture": {"reaction": "H_i–O_i(-1) + h⁺ → H_i–O_i(0)", "centre": "attractive", "energy_released_eV": {"HSE06": 1.73, "DD-r²SCAN": 2.45, "HISS": 2.26, "r²SCAN": 0.99}, "barrier_rests_on_an_extended_curve_in": "HSE06, DD-r²SCAN, HISS and r²SCAN", "barrier_on_the_curves_eV": {"HSE06": 0.01, "HISS": 0.08, "r²SCAN": 0.0}, "Marcus's_barrier_eV": {"HSE06": 0.0, "DD-r²SCAN": 0.01, "HISS": 0.0}, "emitted_light_eV": {"HSE06": 0.33, "DD-r²SCAN": 0.78, "HISS": 0.49}, "absorbed_light_that_frees_the_carrier_eV": {"HSE06": 4.14, "DD-r²SCAN": 4.99, "HISS": 4.89}, "doubts_on_the_cross_section": "A value over 1.1e-14 cm² passes what s-wave scattering allows at 300 K, so it only shows that the capture is very fast.", "direct_multiphonon_cross_section_at_300_K_cm²": {"HSE06": 2.2e-12, "DD-r²SCAN": 1.3e-13, "HISS": 5e-13, "r²SCAN": 3e-12}, "its_range_among_the_hybrids_in_decades": 1.2, "in_HSE06": {"coupling_eV_per_u½Å": 0.032, "coupling_taken_at": "H_i–O_i(0)", "Sommerfeld_factor_at_300_K": 28.0, "coefficient_at_300_K_cm³_per_s": 1.3e-05, "cross_section_cm²": {"150 K": 4.3e-12, "450 K": 1.4e-12}, "its_activation_energy_near_300_K_eV": -0.03}}, "agreement_between_methods": {"the_level_lies": {"in the gap's lower half": "HSE06, DD-r²SCAN, HISS and r²SCAN"}, "the_lower_barrier_on_the_curves_is": {"neither, within 0.05 eV or both too high": "HSE06, HISS and r²SCAN", "the electron's": "DD-r²SCAN"}, "the_electron's_capture_is": {"inverted": "HSE06, DD-r²SCAN and HISS", "not inverted": "r²SCAN"}, "the_hole's_capture_is": {"inverted": "HSE06, DD-r²SCAN and HISS", "not inverted": "r²SCAN"}, "range_of_λ_among_the_hybrids_as_percent_of_its_mean": 14}, "atoms_in_HSE06": {"orbital_that_takes_the_carrier": "By Löwdin's projections at x = 0.4 and one k-point, which can make like atoms differ, it has 59% on O3 (mostly p), 20% on O1 (mostly p) and 9% on O9 (mostly p), and 2% on the half of the atoms that is furthest from the defect.", "bonds_and_near_distances_that_change_most_Å_from_0_to_-1": ["Ga2–O3 2.465 → 1.921", "O8–Ga2 2.047 → 2.408", "Ga3–O1 2.252 → 1.899", "O1–O3 2.04 → 2.29", "O7–Ga2 2.218 → 2.419", "Ga2–O1 2.011 → 2.130", "O6–Ga6 2.084 → 1.981"], "columns": "atom | place at x = 0, in Å from the defect's middle | move to x = 1, in Å | moments at x = 0 and 1, in μB | Bader charges likewise", "nearest_atoms": ["H1 | -0.49 -0.06 0.11 | -0.13 -0.23 0.28 | 0.01 0.00 | 0.65 0.65", "O1 | 0.49 0.06 -0.11 | -0.14 -0.35 0.41 | 0.20 0.00 | -1.25 -1.38", "O2 | -1.79 -0.29 0.39 | -0.19 0.00 0.04 | 0.01 0.00 | -1.34 -1.35", "Ga1 | 1.47 1.21 1.10 | -0.10 -0.04 -0.15 | 0.00 0.00 | 2.03 2.02", "Ga2 | 1.22 -0.45 -1.92 | -0.05 0.16 0.24 | 0.00 0.00 | 2.06 2.04", "O3 | 1.55 1.69 -0.73 | -0.36 -0.22 -0.17 | 0.65 0.00 | -0.92 -1.34", "Ga3 | 1.38 -1.75 0.90 | -0.01 -0.01 0.06 | 0.00 0.00 | 2.00 2.02", "Ga4 | -2.11 -0.31 -1.46 | 0.01 0.02 0.02 | 0.00 0.00 | 1.97 1.97", "O4 | 1.00 -2.08 -0.87 | 0.19 0.03 -0.03 | 0.01 0.00 | -1.34 -1.34", "Ga5 | -1.93 1.26 1.64 | -0.02 0.01 0.01 | 0.00 0.00 | 2.05 2.04", "O5 | 2.47 -0.32 1.38 | 0.03 0.03 -0.04 | 0.00 0.00 | -1.33 -1.34", "O6 | 0.01 -1.78 2.21 | -0.02 -0.08 0.10 | 0.00 0.00 | -1.35 -1.35", "O7 | 1.40 1.23 -3.36 | 0.01 0.09 -0.11 | 0.00 0.00 | -1.34 -1.34", "O8 | 1.41 -1.84 -3.41 | 0.00 -0.05 -0.05 | 0.00 0.00 | -1.35 -1.35", "O9 | 3.25 2.84 -1.77 | 0.02 -0.01 0.03 | 0.09 0.00 | -1.30 -1.34", "O10 | 3.22 -3.39 -1.70 | 0.04 -0.02 -0.05 | 0.00 0.00 | -1.34 -1.34", "Ga6 | -0.13 -3.29 3.63 | -0.01 -0.01 0.03 | 0.00 0.00 | 2.05 2.05"]}, "curves_in_HSE06": {"columns": "x | Q in u½Å | the cell's energy in eV above its own minimum, of H_i–O_i(0) | of H_i–O_i(-1). Brackets mark a point that the curve leaves out, as one charge's electrons are changing their state there or before it, and a dash one that wasn't obtained.", "points": ["-1.08 | -5.28 | 2.643 | (6.527)", "-0.83 | -4.08 | 1.436 | (5.230)", "-0.58 | -2.85 | 0.636 | 4.186", "-0.32 | -1.58 | 0.176 | 3.231", "0.00 | 0.00 | 0.000 | 2.113", "0.20 | 0.98 | 0.056 | 1.480", "0.40 | 1.96 | 0.211 | 0.916", "0.60 | 2.94 | 0.449 | 0.450", "0.80 | 3.92 | 0.762 | 0.125", "1.00 | 4.91 | (1.102) | 0.000", "1.22 | 5.97 | (1.432) | 0.186", "1.38 | 6.79 | – | 0.632", "1.55 | 7.61 | – | 1.433", "1.71 | 8.41 | – | 2.635"]}, "host_crystal": {"primitive_cell_Å": ["0.0000 3.0398 0.0000", "-1.3888 0.0000 5.6410", "6.1283 -1.5199 0.0022"], "supercell_matrix": [[-2, -2, -1], [-4, 1, 0], [1, -1, -2]], "nearest_image_Å": 12.6, "means_over_directions_in_r²SCAN": {"optical_permittivity": 3.78, "static_permittivity": 11.0, "mean_longitudinal_optical_phonon_meV": 80}, "masses_of_one_band_and_valley_in_HSE06": {"electron": {"density_of_states": 0.27, "harmonic_mean": 0.27}, "hole": {"density_of_states": 3.7, "harmonic_mean": 3.6}}}, "notes_on_the_results": {"notes_with_values_in_HSE06_unless_they_name_another_method": ["This H_i–O_i(0) lies 0.27 eV above the lowest that was found at that charge, and so is metastable. The level between the two charges' lowest states is at 2.00 eV from the valence band's edge.", "H_i–O_i(0) is never the lowest charge (a negative U), by at least 0.56 eV: +1 and -1 are equal at 2.56 eV from the valence band's edge.", "In HSE06 and DD-r²SCAN the carrier changes its orbital on the defect between the minima. The curves keep to one orbital, so barriers beyond that change are less sure."]}, "run_times": ["HSE06 relaxation and search for lower electronic states in our DFT code, 4 runs (172 atoms): 26 to 49 s each on one H100.", "HSE06 in our DFT code: both charges' relaxations, the points of both curves, and the searches for lower electronic states (172 atoms): 195 s on one H100.", "HSE06 relaxation of the perfect supercell, and band edges in the primitive cell, in our DFT code (170 atoms): 19 s on one H200.", "HSE06 electron–phonon couplings with the band edges in our DFT code (172 atoms): 184 s on one H100.", "DD-r²SCAN in our DFT code: both charges' relaxations, the points of both curves, and the searches for lower electronic states (172 atoms): 271 s on one H100.", "DD-r²SCAN relaxation of the perfect supercell, and band edges in the primitive cell, in our DFT code (170 atoms): 17 s on one H200.", "HISS in our DFT code: both charges' relaxations, the points of both curves, and the searches for lower electronic states (172 atoms): 313 s on one H100.", "HISS relaxation of the perfect supercell, and band edges in the primitive cell, in our DFT code (170 atoms): 51 s on one H200.", "r²SCAN in our DFT code: both charges' relaxations, the points of both curves, and the searches for lower electronic states (172 atoms): 1,049 s on 32 vCPUs (AMD EPYC 9755).", "r²SCAN relaxation of the perfect supercell, and band edges in the primitive cell, in our DFT code (170 atoms): 20 s on 32 vCPUs (AMD EPYC)."]}